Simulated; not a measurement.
{"formula": "ScHfRhPd", "space_group": "F-43m", "property": "orbital make-up of the electronic states", "method": {"name": "r²SCAN, with Löwdin's projections of the states", "program": "our DFT code", "known_error": "In our tests on 61 crystals, our DFT code and VASP agreed within 0.05 eV on a centre and 1 point on a share nine times in ten, but another choice of orbitals often changes a share by 10 to 60% of itself, and typically moves a centre by 0.1 eV, or by 0.3 for an early metal's d and 0.7 for a metal's p."}, "notes": ["Our DFT code projects the states on free atoms' orbitals, made orthogonal by Löwdin's method, and our own script averages over energy, so counts and shares are approximate.", "A shell's centre is the mean energy of the middle 80% of its filled states, over all its element's atoms, and its marks are the means around their 10% and 90% points. Its count includes its share of the bonds, so a formally empty shell has one too.", "Energies are from the Fermi level, and states are counted down to −12 eV, or −17 for Sc 3d and Hf 5d. A shell may have gaps between its marks, so its centre is a mean and needn't be a level. Weight in a distant band can pull a mark far out, and the centre too.", "Densities of states are of both spins, and are converged to about 5%, except beside narrow peaks and in dips. Those at the Fermi level are averaged over about 0.1 eV, so beside a steep edge they take in its tail.", "The rest of the states lies in shells that aren't named, such as most elements' outer s, or in no orbital, as between the atoms. Most metals' empty p shells aren't projected on, so their neighbours' counts and shares take in part of that weight.", "The d shell of Sc is wide enough to take in part of the neighbours' states, so its weight in the filled states and at the Fermi level can be too high.", "These states are calculated without spin–orbit coupling, which would split Hf 5d."], "values": {"filled_shells": {"Sc 3d": {"electrons_per_atom": 1.7, "centre_eV": -2.74, "lower_mark_eV": -4.9, "upper_mark_eV": -0.3}, "Hf 5d": {"electrons_per_atom": 2.9, "centre_eV": -2.95, "lower_mark_eV": -4.8, "upper_mark_eV": -0.4}, "Rh 4d": {"electrons_per_atom": 8.4, "centre_eV": -3.08, "lower_mark_eV": -4.5, "upper_mark_eV": -1.9}, "Pd 4d": {"electrons_per_atom": 9.2, "centre_eV": -4.07, "lower_mark_eV": -4.9, "upper_mark_eV": -2.4}}, "states_at_the_fermi_level_per_eV_per_atom": 0.71, "mean_states_per_eV_per_atom_in_ranges_from_the_fermi_level": {"−1.5 to 0 eV": 0.46, "−0.3 to 0 eV": 0.7, "0 to 0.3 eV": 0.75, "0 to 1.5 eV": 1.08}, "shares_at_the_fermi_level_percent": {"Hf 5d": 32, "Sc 3d": 21, "Rh 4d": 17, "Pd 4d": 10, "the rest": 20}, "states_at_the_fermi_level_per_eV_per_atom_of_its_element": {"Sc 3d": 0.61, "Hf 5d": 0.9, "Rh 4d": 0.5, "Pd 4d": 0.28}}, "structure": {"cell": {"a": 6.537}, "sites": [["Sc", "4a", 0, 0, 0], ["Hf", "4b", 0.5, 0.5, 0.5], ["Rh", "4c", 0.25, 0.25, 0.25], ["Pd", "4d", 0.75, 0.75, 0.75]], "relaxed_in": "r²SCAN", "starting_structure": "a calculated one from the Alexandria database"}, "ground_state": {"method": "r²SCAN", "program": "our DFT code", "energy_above_hull_meV_per_atom": 70, "magnetic_order": "none"}, "notes_on_the_results": {"notes": ["Within 1.5 eV of the Fermi level the density of states, per eV and atom and averaged over about 0.1 eV, is highest (1.56) at +1.40 eV. Within 1.5 eV of the Fermi level it is lowest (0.30) at −1.15 eV."]}, "run_times": {"this_property": ["Our DFT code, r²SCAN single point with density of states (4 atoms, 10×10×10 k-mesh, 17×17×17 k-mesh for the density of states): 27 s on 4 vCPUs (AMD EPYC)."]}}